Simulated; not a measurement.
{"defect": "a dangling bond on N, backed by two Al and one Ga", "passivant": "F", "place": "1.0 Å into the Al₀.₂₅Ga₀.₇₅N from interface 2, the N face, (000-1), of Al₀.₂₅Ga₀.₇₅N under Si₃N₄", "stack": "Si₃N₄ on the polar faces of Al₀.₂₅Ga₀.₇₅N", "series": ["one dangling bond's passivants (at H162, a dangling bond on N, backed by two Al and one Ga) in a stack of Si₃N₄ on the polar faces of Al₀.₂₅Ga₀.₇₅N, by the passivant", "F on the dangling bonds in a stack of Si₃N₄ on the polar faces of Al₀.₂₅Ga₀.₇₅N", "F, at the dangling bond that H162 leaves in a stack of Si₃N₄ on the polar faces of Al₀.₂₅Ga₀.₇₅N, and in stacks of the same bonding, by the channel's share of Al"], "model": "The clean cell has 292 atoms and is 11.5 × 11.5 Å in the plane. It repeats 12 Å of Al₀.₂₅Ga₀.₇₅N and 11 Å of amorphous Si₃N₄, with no vacuum. In the plane the Al₀.₂₅Ga₀.₇₅N has r²SCAN's lattice constant of GaN (a = 3.184 Å). About a quarter of each plane's cations are Al, at random, but its band edges are an ordered alloy's. The film is one small network of about 3.0 g/cm³, which stands in for the glass. 10% of its atoms are H, which its band edges and permittivity leave out. Interface 1 has ten Ga–N and three Al–N bonds to the film. Interface 2 has seven N–Si bonds to the film, with three threefold N atoms left unbonded to it. Both faces' bonding was chosen by counting electrons, to fill every bond and to offset the crystal's polarisation. In r²SCAN the highest filled level, which lies mostly on N in the film, is 0.5 eV over the channel's valence edge. The cell has one twofold N atom, five fourfold N atoms and one fivefold Si atom. The cell has the bonds of a model of Si₃N₄ on the polar faces of GaN. That is one of 48 networks that were annealed by switching bonds under a model of springs, with 21 H atoms on chosen sorts of site. The learned potential PET-MAD relaxed the lowest, and r²SCAN chose among eight for a low energy, a clean gap, a small field in the channel and a usual density. The cell was aged until 47 anneals and pushes with PET-MAD proposed nothing that r²SCAN put 0.01 eV lower. r²SCAN then relaxed its atoms and its period. A real interface has many local structures, and this is only one.", "method": "Plane-wave PAW DFT in our DFT code, with waves that fade out about a cutoff of 510 eV and end at 561, the one k-point (¼, ¼, ¼) and 0.01 eV of Gaussian smearing. The meta-GGA r²SCAN and the screened hybrid HSE06 each relaxed all the atoms, at a fixed lattice. The learned potential PET-MAD, which knows no charge, relaxed 12 starts of the bare defect and 40 with the passivant, and proposed their forms. Rough neutral single points, and then the relaxed states' orbitals, suggested which charges could be stable with the Fermi level between about 0.0 and 4.9 eV on HSE06's scale below. No charge past ±4 was tried, nor past ±2 in a cell that differs from the clean one only by an O atom or an added H. r²SCAN relaxed the likeliest forms, and any that were built by rule, with the charge +1, 0 or −1 when bare and +2, +1, 0, −1 or −2 with the passivant. In each charge that the passivated one held, it also relaxed any new form among the lowest two that another learned potential found from those forms and 32 or more distortions. For the passivated defect that search had two rounds, whose starts and forms are counted together, repeats included. The second had more and other distortions, and handed up to twice as many forms to r²SCAN. HSE06 relaxed the lowest of them, and further starts. Each charge's lowest state was then solved again with a free spin and a search for lower electronic states. A charge counts only if it stays at the defect, and its periodic images are removed by this study's own solution of Komsa and Pasquarello's model for layered dielectrics. The single points are only of the charges that HSE06 holds. So small a cell can't show a shallow level. A layer's band edges are calculated apart, in the same functional on a k-mesh, and lined up by the potential at its inner atoms. They are the bulk material's, and lack a thin layer's confinement, though a monolayer's are those of the lone sheet. A crystal's have r²SCAN's shift from spin–orbit coupling, which nothing else has, and a glass's lie in the tails of its bands. No energy has vibrations or temperature.", "known_errors": "Against 10 measured activation energies of H₂'s reaction with dangling bonds and of the H's loss, with zero-point terms, HSE06 was 0.35 eV off on average (16% of their size). That missed our marks, but beat predicting no change between like cases. The others' mean misses were: HISS 0.36 eV (17%), r²SCAN 0.39 eV (18%). At the Si and Ge of a channel, its barriers counted from H₂ in the gas were on average 0.33 eV too low (21%), and its energies to free an H atom 0.48 eV too high (18%). Some of the measured barriers count from H₂ dissolved in the oxide, which could move that first error by 0.1 eV (6%) either way. Those are all in Si, SiGe, SiC or SiO₂, and no other material's, passivant's or step's energy was checked. r²SCAN's anharmonic X–H stretches were on average 2.6% from 12 measured ones, some of them on free surfaces. That failed our check, as it did no better between like cases than predicting no change. Against 10 measured levels of dangling bonds at Si and SiC under SiO₂, HSE06 was 0.58 eV off on average (28% of the gap). That failed our check, as it did no better between like cases than predicting no change. On Si its +1/0 levels were on average 0.31 eV too low (28%), and its 0/−1 levels 0.13 eV too high (12%). On SiC those of a C adatom over a second-layer C, which may not be the measured centre, were 2.01 eV too high (62%). On the hollow site, which was tried afterwards, its +1/0 level was 0.43 eV too low (13%), and its 0/−1 level 0.92 eV too high (28%). Against 46 measured levels of main-group defects in bulk crystals, placed in the middle of such stacks' channels, HSE06 gave a value for 43, and was 0.13 eV off on average (7% of the gap). That missed our marks, but beat predicting no change between like cases. Against 24 measured levels of transition metals placed likewise, HSE06 was 0.18 eV off on average (13% of the gap). That passed our check. Against 9 measured levels in insulators, which are less surely assigned, HSE06 gave a value for 7, and was 0.54 eV off on average (8% of the insulator's calculated gap), mostly too low. That missed our marks, but beat predicting no change between like cases. Against 36 measured valence offsets at insulators, HSE06 was 0.73 eV off on average (36% of their size), mostly too low. That missed our marks, but beat predicting no change between like cases. HSE06's isotropic hyperfine couplings were a median of 22% from 9 measured ones. That missed our marks, but beat predicting no change between like cases. This stack's HSE06 barrier for holes from Al₀.₂₅Ga₀.₇₅N into amorphous Si₃N₄, at its (0001) face, is 0.83 eV (19% of the latter layer's calculated gap) under one laboratory's measurement. This stack's HSE06 barrier for electrons from Al₀.₂₅Ga₀.₇₅N into amorphous Si₃N₄, at its (0001) face, is 0.70 eV (94%) over one laboratory's measurement. At the nitride's K centre (a dangling bond on Si with three N behind it), HSE06 had the neutral's spin on that Si, as measured, at 6 of 6 sites, and the measured negative U at 2 of 6 sites (with no value at 1). The mean of its two levels was 1.22 eV too low (27% of the gap). This is no independent check. A 4×4 k-mesh moved r²SCAN's formation energies of seven defects by up to 0.03 eV (about 1%) in a stack on Si that is 12 Å wide, and a Si vacancy's by 0.18 eV (about 5%) in one of 11 Å. The search for forms had one round unless the method says two, and it can miss a lower one, above all in a glass. After one round, a harder search put some charge over 0.1 eV lower in r²SCAN in 18 of 70 random defects, by 0.55 eV on average (19% of those formation energies) and up to 1.3. After two, a third round did so in 8 of 50 others, by 0.47 eV on average (23% of those formation energies) and up to 1.0. A state with fewer than two unpaired electrons had our DFT code's light search for lower electronic states, and its standard one lowered none of 180 such states. In 139 defects, VASP's r²SCAN levels on the same structures differed by 0.02 eV on average (0.8% of the first layer's HSE06 gap). In 73 cases drawn at random, a wider search from another seed found a passivated form over 0.1 eV lower in r²SCAN for 21, by up to 3.44 eV (74% of its binding energy). In 69 cases, VASP's r²SCAN binding energy on the same structures differed by 0.03 eV on average (0.5%).", "notes": ["The stack was built round an H atom at this site, so a larger passivant may have less room than one that was there as the insulator grew.", "In each charge the search preferred forms in which the passivant stays as a cap on that atom. One with other bonds can be lower.", "In HSE06's charge −1 the passivant has left the defect's own atoms, and bonds to Al22.", "In HSE06's charge −2 the passivant has left the defect's own atoms, and bonds to Al22 and Si216.", "The lone interstitial: In HSE06's charge −1 it brings the new bonds Al50–F293, Al51–F293 and Al56–F293. Charge +3 and +2 is lower in part of the gap, with holes in a new bond between two of the stack's anions beside the F.", "Where a charge has rebonded, that goes into its binding and reaction energies too.", "In HSE06 the valence band of amorphous Si₃N₄ reaches into the gap of Al₀.₂₅Ga₀.₇₅N, to 0.48 eV, so a level or a Fermi level under that lies in that band.", "With the passivant: In HSE06's charge −1 and −2 every held start rebonded, so that the defect left the site at which it was made, or spread into the glass. A level to a charge that stayed includes that rearrangement, which needn't be undone when the carrier returns.", "With the passivant: In r²SCAN charge 0 lies 0.54 eV lower, by its relaxation alone, once the defect has moved to a site nearby, which isn't counted here.", "With the passivant: In charge −1 it lies 0.1 Å into the amorphous Si₃N₄ from interface 2, the N face, (000-1), of Al₀.₂₅Ga₀.₇₅N under Si₃N₄.", "With the passivant: In charge −2 it lies 0.2 Å into the amorphous Si₃N₄ from interface 2, the N face, (000-1), of Al₀.₂₅Ga₀.₇₅N under Si₃N₄."], "conventions": "Edges, levels and orbitals count from each functional's own valence edge of Al₀.₂₅Ga₀.₇₅N, where that layer comes nearest to the bare defect, though a lone interstitial inside that layer counts from the edge at its own place. A built-in field makes that edge vary with depth, which moves any energy that changes the charge. A binding energy is what it takes to remove the passivant, and a reaction energy is negative where passivation gives energy off. An energy at an edge or at mid-gap has the Fermi level there in Al₀.₂₅Ga₀.₇₅N, and each defect in its lowest held charge. Atoms keep their numbers in the clean stack, added ones follow those, and z runs across the layers. Each near atom is at its periodic image nearest the defect, so a bond may cross the cell's edge. An IAO charge is an atom's charge in our DFT code's intrinsic atomic orbitals.", "band_edges_eV": {"HSE06": {"Al₀.₂₅Ga₀.₇₅N": {"valence": 0.0, "conduction": 3.72}, "amorphous Si₃N₄": {"valence": 0.48, "conduction": 4.92}}, "HISS": {"Al₀.₂₅Ga₀.₇₅N": {"valence": 0.0, "conduction": 4.6}, "amorphous Si₃N₄": {"valence": 0.43, "conduction": 5.71}}, "TASK": {"Al₀.₂₅Ga₀.₇₅N": {"valence": 0.0, "conduction": 3.68}, "amorphous Si₃N₄": {"valence": 0.56, "conduction": 5.07}}, "r²SCAN": {"Al₀.₂₅Ga₀.₇₅N": {"valence": 0.0, "conduction": 2.9}, "amorphous Si₃N₄": {"valence": 0.56, "conduction": 4.12}}, "G₀W₀ from HSE06, in the bulk crystal, on HSE06's scale, with no like correction to the defect's levels": {"known_error": "G₀W₀'s edges aren't shown to be better than the hybrids'. It has no vertex terms or vibrations, its gap of Si is 1.41 eV, or 26% over the 1.12 measured at room temperature, and a start from r²SCAN made seven crystals' gaps 6 to 15% narrower.", "Al₀.₂₅Ga₀.₇₅N": {"valence": -0.83, "conduction": 3.66}}}, "binding_energy_eV": {"against a free F atom": {"with both in charge 0": {"HSE06": 2.7, "HISS": 2.63, "r²SCAN": 2.77}, "with both in charge −1": {"HSE06": 2.74, "HISS": 2.88, "r²SCAN": 3.19}, "at the valence edge": {"HSE06": 2.7, "HISS": 2.63, "r²SCAN": 2.77}, "at mid-gap": {"HSE06": 2.74, "HISS": 2.88, "r²SCAN": 3.19}, "at the conduction edge": {"HSE06": 4.42, "HISS": 4.97, "r²SCAN": 4.52}}, "against interstitial F, as found at one place 6.0 Å into the Al₀.₂₅Ga₀.₇₅N": {"at the valence edge, with that as the fluoride ion": {"HSE06": 3.43, "r²SCAN": 2.64}, "at mid-gap, with that as the fluoride ion": {"HSE06": 1.61, "r²SCAN": 1.61}, "at the valence edge, with that in its lowest charge, which in HSE06 is +3": {"HSE06": -1.09, "r²SCAN": 0.38}}}, "reaction_energy_at_mid-gap_eV": {"exchanging atoms with F₂ molecules": {"HSE06": -1.96, "HISS": -2.23, "r²SCAN": -2.33}, "from HF, giving off 1/2 H₂": {"HSE06": 0.95, "HISS": 0.81, "r²SCAN": 0.48}}, "effect on the gap of Al₀.₂₅Ga₀.₇₅N": {"bare, it has a deep level in the gap; with the passivant, it has a deep level in the gap, with a charge that has rebonded": ["HSE06", "HISS", "TASK", "r²SCAN"]}, "lowest_held_charges_as_the_Fermi_level_rises_through_that_gap": {"bare": {"HSE06": ["0", "−1"], "HISS": ["0", "−1"], "TASK": ["0", "−1"], "r²SCAN": ["0", "−1"]}, "passivated": {"HSE06": ["0", "−1", "−2"], "HISS": ["0", "−1", "−2"], "TASK": ["0", "−1", "−2"], "r²SCAN": ["0", "−1", "−2"]}}, "charge_transition_levels_eV": {"bare": {"0/−1": {"HSE06": 1.44, "HISS": 1.9, "TASK": 0.9, "r²SCAN": 0.96}}, "passivated": {"0/−1": {"HSE06": 1.4, "HISS": 1.65, "TASK": 0.52, "r²SCAN": 0.54}, "−1/−2": {"HSE06": 2.04, "HISS": 2.51, "TASK": 1.58, "r²SCAN": 1.56}}}, "agreement_of_the_functionals": {"spread_of_the_binding_energy_at_mid-gap": "0.45 eV, or 16% of HSE06's binding energy", "all_give_the_reaction_with_the_elements_one_sign": true}, "bare_at_mid-gap_in_HSE06": [{"charge": "−1", "net_spin_moment_mu_B": 0, "atoms": [{"atom": "N15", "bonds_angstrom": {"Al30": 1.801, "Al22": 1.813, "Ga29": 1.84}, "bond_angles_degrees": [114.8, 114.8, 115.8], "iao_charge": -1.07, "iao_charge_in_the_clean_stack": -0.94}], "largest_move_of_a_host_atom_angstrom": {"within 5 Å": 0.11, "beyond": 0.03}, "localised_orbitals": [{"eV": 1.1, "spin": "both", "filling": 1.0, "share_on_the_near_atoms": 0.77, "largest_shares": {"N15": 0.34, "N1": 0.29, "N173": 0.06}}], "included_correction_for_periodic_images_eV": 0.12}], "passivated_in_HSE06": [{"charge": "0", "net_spin_moment_mu_B": 0, "atoms": [{"atom": "F293", "bonds_angstrom": {"N15": 1.453}, "iao_charge": -0.23}, {"atom": "N15", "bonds_angstrom": {"F293": 1.453, "Al30": 1.93, "Al22": 1.935, "Ga29": 1.965}, "bond_angles_degrees": [95.0, 107.6, 108.7, 113.6, 113.8, 115.8], "iao_charge": -0.5, "iao_charge_in_the_clean_stack": -0.94}], "new_bonds_angstrom": {"N15–F293": 1.45}, "largest_move_of_a_host_atom_angstrom": {"within 5 Å": 0.14, "beyond": 0.03}, "localised_orbitals": [{"eV": 5.11, "spin": "both", "filling": 0.0, "share_on_the_near_atoms": 0.47, "largest_shares": {"N15": 0.17, "F293": 0.12, "Si201": 0.04, "N45": 0.03}}], "included_correction_for_periodic_images_eV": 0.0}, {"charge": "−1", "net_spin_moment_mu_B": 1, "atoms": [{"atom": "F293", "bonds_angstrom": {"Al22": 1.749}, "iao_charge": -0.6}, {"atom": "N15", "bonds_angstrom": {"Al30": 1.793, "Al22": 1.794, "Ga29": 1.835}, "bond_angles_degrees": [116.8, 118.7, 121.1], "iao_charge": -1.08, "iao_charge_in_the_clean_stack": -0.94}, {"atom": "N1", "bonds_angstrom": {"Al16": 1.866, "Al22": 1.881, "Ga17": 1.897}, "bond_angles_degrees": [118.3, 119.1, 122.1], "iao_charge": -0.72, "iao_charge_in_the_clean_stack": -1.07}, {"atom": "Al22", "bonds_angstrom": {"F293": 1.749, "N15": 1.794, "N1": 1.881, "N6": 1.92}, "bond_angles_degrees": [91.5, 93.6, 108.3, 115.4, 117.9, 121.1], "iao_charge": 1.19, "iao_charge_in_the_clean_stack": 1.1}, {"atom": "N37", "bonds_angstrom": {"Al51": 1.843, "Ga46": 1.887, "Ga60": 1.904}, "bond_angles_degrees": [109.1, 112.7, 114.9], "iao_charge": -0.94, "iao_charge_in_the_clean_stack": -0.98}], "new_bonds_angstrom": {"Al22–F293": 1.75}, "broken_bonds_angstrom": {"Al22–N37": 2.73}, "largest_move_of_a_host_atom_angstrom": {"within 5 Å": 0.77, "beyond": 0.05}, "hirshfeld_spins": {"N1": 0.69}, "hyperfine_couplings_MHz": [{"atom": "F293", "isotope": "F-19", "isotropic": 42.7, "principal_values": [6.3, 6.6, 115.3]}, {"atom": "Ga17", "isotope": "Ga-69", "isotropic": -104.4, "principal_values": [-107.2, -105.7, -100.2]}, {"atom": "N1", "isotope": "N-14", "isotropic": 25.9, "principal_values": [-11.8, -11.3, 100.8]}, {"atom": "Al16", "isotope": "Al-27", "isotropic": -30.1, "principal_values": [-31.0, -30.5, -28.9]}], "localised_orbitals": [{"eV": 1.1, "spin": "up", "filling": 1.0, "share_on_the_near_atoms": 0.74, "largest_shares": {"N15": 0.5, "N173": 0.12, "N37": 0.11}}, {"eV": 1.16, "spin": "down", "filling": 1.0, "share_on_the_near_atoms": 0.76, "largest_shares": {"N15": 0.48, "N37": 0.15, "N173": 0.1}}, {"eV": 2.75, "spin": "down", "filling": 0.0, "share_on_the_near_atoms": 0.78, "largest_shares": {"N1": 0.64}}], "included_correction_for_periodic_images_eV": 0.09, "near_atoms_angstrom": {"N15": [-0.2, -0.04, 0.7], "Al22": [1.51, 0.43, 0.47], "Al30": [-1.45, 1.19, 1.11], "Ga29": [-0.6, -1.78, 1.1], "F293": [1.77, 0.75, -1.23], "N1": [1.94, 2.21, 0.91], "N173": [-2.36, -0.85, -1.82], "N6": [2.92, -0.88, 0.56], "N9": [-0.99, 2.96, 0.29], "H176": [1.15, -1.3, -2.62], "N3": [0.77, -3.1, 0.33], "H172": [0.58, 1.04, -3.0], "H164": [3.12, -1.02, -0.44], "N14": [-3.27, 0.7, 0.82], "N37": [1.65, 0.42, 3.19], "Ga60": [-0.15, -0.05, 3.61], "N45": [-1.54, 1.24, 3.06], "N44": [-0.65, -1.89, 3.11], "Al16": [0.62, 3.49, 1.22], "N171": [0.96, 0.38, -3.67], "Ga17": [3.74, 2.65, 1.31], "Ga46": [1.98, 2.18, 3.76], "Al51": [2.86, -0.83, 3.79]}}, {"charge": "−2", "net_spin_moment_mu_B": 0, "atoms": [{"atom": "F293", "bonds_angstrom": {"Al22": 1.873, "Si216": 1.973}, "bond_angles_degrees": [167.7], "iao_charge": -0.54}, {"atom": "N15", "bonds_angstrom": {"Al30": 1.804, "Al22": 1.811, "Ga29": 1.842}, "bond_angles_degrees": [114.1, 120.1, 121.2], "iao_charge": -1.07, "iao_charge_in_the_clean_stack": -0.94}, {"atom": "Al22", "bonds_angstrom": {"N1": 1.803, "N15": 1.811, "F293": 1.873, "N6": 1.942}, "bond_angles_degrees": [89.2, 99.7, 108.5, 116.4, 116.9, 119.2], "iao_charge": 1.17, "iao_charge_in_the_clean_stack": 1.1}, {"atom": "N37", "bonds_angstrom": {"Al51": 1.803, "Ga60": 1.865, "Ga46": 1.867}, "bond_angles_degrees": [110.8, 116.7, 117.9], "iao_charge": -0.99, "iao_charge_in_the_clean_stack": -0.98}], "new_bonds_angstrom": {"Al22–F293": 1.87, "Si216–F293": 1.97}, "broken_bonds_angstrom": {"Al22–N37": 2.97}, "largest_move_of_a_host_atom_angstrom": {"within 5 Å": 0.89, "beyond": 0.09}, "localised_orbitals": [{"eV": 1.42, "spin": "both", "filling": 1.0, "share_on_the_near_atoms": 0.7, "largest_shares": {"N15": 0.42, "N1": 0.18, "N173": 0.09}}], "included_correction_for_periodic_images_eV": 0.37}], "charges_tried_and_not_held_with_the_passivant": {"r²SCAN": {"+2": "a hole lay in the stack's own filled states, wholly or in part", "+1": "a hole lay in the stack's own filled states, wholly or in part"}}, "run_times": ["r²SCAN relaxation in our DFT code, 24 runs (291 to 293 atoms): 58 to 976 s each on 16 vCPUs (AMD EPYC, AMD EPYC 9755, Intel Xeon, Intel Xeon 6975P-C).", "search of the defect's forms with the learned potential PET-MAD, 5 runs (291 to 293 atoms): 313 to 490 s each on 16 vCPUs (AMD EPYC).", "r²SCAN single point with a search for lower states in our DFT code, 6 runs (291 to 293 atoms): 137 to 233 s each on 16 vCPUs (AMD EPYC, Intel Xeon 6975P-C).", "r²SCAN rough single points on the proposed forms in our DFT code, 6 runs (291 to 293 atoms): 83 to 220 s each on 16 vCPUs (AMD EPYC, Intel Xeon, Intel Xeon 6975P-C).", "HSE06 relaxation in our DFT code, 7 runs (292 to 293 atoms): 284 to 1,386 s each on 16 vCPUs (AMD EPYC, Intel Xeon, Intel Xeon 6975P-C).", "HSE06 single point with a search for lower states in our DFT code, 4 runs (291 to 292 atoms): 37 to 307 s each on one H200.", "HSE06 relaxation in our DFT code, 3 runs (291 atoms): 23 to 34 s each on one H200.", "HISS single point with a search for lower states in our DFT code, 3 runs (291 to 292 atoms): 59 to 66 s each on one H200.", "TASK single point with a search for lower states in our DFT code, 3 runs (291 to 292 atoms): 134 to 638 s each on 16 vCPUs (AMD EPYC, Intel Xeon).", "r²SCAN relaxation in our DFT code, 10 runs (292 atoms): 11 to 37 s each on one H100.", "relaxations with a learned potential, and not DFT, 12 runs (292 to 293 atoms): 6 to 16 s each on one shared H100.", "r²SCAN single point with a search for lower states in our DFT code, 3 runs (292 atoms): 13 to 15 s each on one H100.", "HSE06 relaxation in our DFT code, 3 runs (292 atoms): 17 to 34 s each on one H100.", "HSE06 single point with a search for lower states in our DFT code, 3 runs (292 atoms): 37 to 44 s each on one H100.", "HISS single point with a search for lower states in our DFT code, 3 runs (292 atoms): 62 to 70 s each on one H100.", "TASK single point with a search for lower states in our DFT code, 3 runs (292 atoms): 13 to 16 s each on one H100.", "HSE06 relaxation in our DFT code, 3 runs (293 atoms): 453 to 907 s each on 32 vCPUs (AMD EPYC, Intel Xeon).", "HSE06 single point with a search for lower states in our DFT code, 5 runs (293 atoms): 852 to 3,344 s each on 32 vCPUs (AMD EPYC, Intel Xeon)."]}